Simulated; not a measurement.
{"formula": "Mg3HgSe4", "space_group": "Pmn2_1", "property": "orbital make-up of the electronic states", "method": {"name": "r²SCAN+rVV10, with Löwdin's projections of the states", "program": "our DFT code", "known_error": "In our tests on 61 crystals, our DFT code and VASP agreed within 0.05 eV on a centre and 1 point on a share nine times in ten, but another choice of orbitals often changes a share by 10 to 60% of itself, and typically moves a centre by 0.1 eV, or by 0.3 for an early metal's d and 0.7 for a metal's p."}, "notes": ["Our DFT code projects the states on free atoms' orbitals, made orthogonal by Löwdin's method, and our own script averages over energy, so counts and shares are approximate.", "A shell's centre is the mean energy of the middle 80% of its filled states, over all its element's atoms, and its marks are the means around their 10% and 90% points. Its count includes its share of the bonds, so a formally empty shell has one too.", "Energies are from the valence-band top, and states are counted down to −17 eV. A shell may have gaps between its marks, so its centre is a mean and needn't be a level. Weight in a distant band can pull a mark far out, and the centre too.", "The shares of the highest filled and the lowest empty state are means over any states that are degenerate with them. Those within 0.3 eV can differ, since a flatter band nearby can outweigh that state.", "These states are calculated without spin–orbit coupling, which would split Hg 5d and Se 4p.", "The remaining notes are on the crystal's structure and ground state.", "The gap in r²SCAN+rVV10 is typically 20 to 30% too narrow, by our tests."], "caution": "Some of these results are doubtful; see the notes after them.", "values": {"filled_shells": {"Hg 5d": {"electrons_per_atom": 10.0, "centre_eV": -5.82, "lower_mark_eV": -5.9, "upper_mark_eV": -4.8}, "Se 4p": {"electrons_per_atom": 5.3, "centre_eV": -1.6, "lower_mark_eV": -3.5, "upper_mark_eV": -0.4}}, "shares_within_0.3_eV_of_the_valence_band_top_percent": {"Se 4p": 93, "Hg 5d": 4, "the rest": 3}, "shares_within_0.3_eV_of_the_conduction_band_bottom_percent": {"Se 4p": 21, "the rest": 79}, "shares_of_the_highest_filled_state_percent": {"Se 4p": 94, "Hg 5d": 5, "the rest": 2}, "shares_of_the_lowest_empty_state_percent": {"Se 4p": 14, "the rest": 86}}, "structure": {"cell": {"a": 8.466, "b": 7.33, "c": 6.896}, "sites": [["Mg", "2a", 0, 0.1674, 0], ["Mg", "4b", 0.2496, 0.3337, 0.4996], ["Hg", "2a", 0, 0.833, 0.5028], ["Se", "2a", 0, 0.1767, 0.372], ["Se", "2a", 0, 0.8342, 0.8905], ["Se", "4b", 0.2425, 0.3378, 0.8718]], "relaxed_in": "r²SCAN+rVV10", "starting_structure": "a calculated one from the Alexandria database"}, "ground_state": {"method": "r²SCAN+rVV10", "program": "our DFT code", "energy_above_hull_meV_per_atom": 30, "magnetic_order": "none"}, "notes_on_the_results": {"notes": ["The rest of the states lies in shells that aren't named, such as most elements' outer s, or in no orbital, as between the atoms. At the conduction-band bottom it is so large that the named shells are a poor description. Most metals' empty p shells aren't projected on, so their neighbours' counts and shares take in part of that weight."]}, "run_times": {"this_property": ["Our DFT code, r²SCAN+rVV10 single point with density of states (16 atoms, 48 k-points, 448-point k-mesh for the density of states): 62 s on 16 vCPUs (AMD EPYC)."]}}